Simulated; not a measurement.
{"formula": "P3N5", "space_group": "Imm2", "property": "Seebeck coefficient against doping and temperature", "of": {"carriers": "holes"}, "method": {"name": "Boltzmann equation at a constant relaxation time, on HSE06's bands with spin–orbit coupling, as our own script fitted them to its levels and r²SCAN's", "program": "The DFT code and BoltzTraP2 26.3.1", "known_error": "In our only tests with gaps over 1 eV in r²SCAN, on three oxides and TiCoSb, whose gaps reach 2.2 eV, it fell short of all 14 measured coefficients, typically by a third."}, "notes": ["BoltzTraP2 interpolated the bands from 563 k-points that symmetry leaves distinct, and misses further points near the edges by about 1 meV.", "Each mass is that of one parabolic band with as many holes and the same conductivity or Seebeck coefficient.", "The values without an axis are for grains of all orientations side by side.", "While one sign of carrier conducts, the coefficient depends on how the relaxation time changes with energy, and not on its length. The second set of values has scattering in proportion to the density of states, which in doped crystals missed measurements by more, nearly always falling short, and sometimes had the wrong sign.", "Doping only moves the Fermi level in the static crystal's bands, which is crude at 10²¹ per cm³. Phonon drag and polarons are left out, and whether the crystal can be so doped or so heated isn't calculated.", "The remaining notes are on the crystal's structure and ground state.", "The measured crystal that matches it was made under high pressure, and may be only metastable at normal pressure.", "A real form can lie above another if it is made at high pressure or temperature. DFT can also misrank two forms, as r²SCAN puts rutile above anatase, and hcp Co above bcc.", "The gap in r²SCAN is typically 20 to 30% too narrow, by our tests."], "caution": "Some of these results are doubtful; see the notes after them.", "structure": {"cell": {"a": 2.616, "b": 12.933, "c": 4.433}, "sites": [["P", "2a", 0, 0, 0], ["P", "4d", 0, 0.3176, 0.1532], ["N", "2b", 0, 0.5, 0.6971], ["N", "4d", 0, 0.1039, 0.7769], ["N", "4d", 0, 0.2249, 0.427]], "relaxed_in": "r²SCAN", "starting_structure": "a measured one from the Crystallography Open Database"}, "values": {"net_doping_per_cm3": [1e+18, 1e+19, 1e+20, 1e+21], "seebeck_coefficient_microvolt_per_K": {"300 K": [649, 451, 256, 84], "600 K": [725, 526, 329, 140], "900 K": [767, 569, 371, 178]}, "seebeck_coefficient_with_scattering_by_density_of_states_microvolt_per_K": {"300 K": [609, 411, 222, 67], "600 K": [694, 496, 300, 117], "900 K": [737, 539, 342, 151]}, "seebeck_coefficient_by_axis_microvolt_per_K": {"a": {"300 K": [658, 460, 265, 97], "600 K": [743, 544, 347, 159], "900 K": [790, 592, 394, 200]}, "b": {"300 K": [647, 449, 254, 81], "600 K": [721, 523, 325, 136], "900 K": [762, 564, 366, 172]}, "c": {"300 K": [664, 465, 269, 90], "600 K": [739, 540, 343, 154], "900 K": [785, 587, 389, 196]}}, "conductivity_over_relaxation_time_1e18_per_ohm_m_s": {"300 K": [0.027, 0.27, 2.7, 26], "600 K": [0.026, 0.26, 2.6, 25], "900 K": [0.025, 0.25, 2.5, 24]}, "conductivity_over_relaxation_time_by_axis_1e18_per_ohm_m_s": {"a": {"300 K": [0.0077, 0.077, 0.78, 8.3], "600 K": [0.0082, 0.082, 0.83, 8.7], "900 K": [0.0086, 0.086, 0.87, 8.9]}, "b": {"300 K": [0.068, 0.68, 6.8, 64], "600 K": [0.064, 0.64, 6.4, 60], "900 K": [0.06, 0.6, 5.9, 57]}, "c": {"300 K": [0.0055, 0.055, 0.56, 6.0], "600 K": [0.0059, 0.059, 0.59, 6.1], "900 K": [0.0061, 0.061, 0.61, 6.2]}}, "fermi_level_below_the_valence_band_top_eV": {"300 K": [-0.13, -0.07, -0.01, 0.1], "600 K": [-0.31, -0.19, -0.07, 0.09], "900 K": [-0.52, -0.34, -0.15, 0.06]}, "conductivity_mass_in_electron_masses": {"300 K": [1.0, 1.0, 1.0, 1.1], "600 K": [1.1, 1.1, 1.1, 1.1], "900 K": [1.1, 1.1, 1.1, 1.2]}, "seebeck_mass_in_electron_masses": {"300 K": [3.3, 3.3, 3.3, 2.9], "600 K": [3.0, 3.0, 3.0, 2.8], "900 K": [2.8, 2.8, 2.8, 2.6]}, "highest_power_factor_over_relaxation_time_1e10_W_per_m_K2_s": {"300 K": 23, "600 K": 50, "900 K": 76}, "doping_at_that_power_factor_per_cm3": {"300 K": 4e+20, "600 K": 8e+20, "900 K": 1e+21}, "seebeck_coefficient_at_that_power_factor_microvolt_per_K": {"300 K": 152, "600 K": 161, "900 K": 178}, "gap_of_these_bands_eV": 4.13}, "ground_state": {"method": "r²SCAN", "program": "dft", "energy_above_hull_meV_per_atom": 88, "magnetic_order": "none"}, "notes_on_the_results": {"notes": ["The bands are r²SCAN's, corrected by a fit to HSE06's own levels at 75 k-points. Near the edges the fit misses a point that is left out of it by about 2 meV, on average.", "The bands have a gap of 4.13 eV, against a gap of 3.22 eV in r²SCAN with spin–orbit coupling.", "Within 0.3 eV of their top, the valence bands have maxima at a point near k = (0.16, 1, 0.01) (2 valleys). Here k is in the reciprocal axes of the conventional cell. Valleys with a barrier of under 15 meV between them count as one.", "The highest power factor is sought among the dopings of 10¹⁷ to 10²¹ per cm³ that give the coefficient the carriers' own sign, and leave the Fermi level within 0.5 eV of the gap. At 900 K it is still rising at one of those limits.", "The remaining notes are on the crystal's structure and ground state.", "The crystal lies 88 meV per atom above another structure of this formula, one from the Materials Project in space group C2/c."]}, "run_times": {"this_property": ["r²SCAN+SOC single point with band energies, 3 runs (8 atoms, 135 k-points): from 12 s (bands at 93 k-points) to 17 s (bands at 258 k-points) on 16 vCPUs (AMD EPYC), summing to 43 s.", "r²SCAN+SOC single point with band energies, 2 runs (8 atoms, 135 k-points): 8 s (bands at 10 k-points) and 12 s (bands at 27 k-points) on 4 vCPUs (AMD EPYC).", "Gaussian-process model of a hybrid's correction to the bands, 3 runs: 1 to 2 s each on 4 vCPUs (AMD EPYC), summing to 5 s.", "HSE06+SOC single point with band energies, 2 runs (8 atoms, 100 k-points, light settings): 38 s (bands at 28 k-points) and 43 s (bands at 20 k-points) on 16 vCPUs (AMD EPYC).", "BoltzTraP2, band interpolation and Boltzmann transport (8 atoms, 8 bands, 563 irreducible k-points): 8 s on 4 vCPUs (AMD EPYC).", "BoltzTraP2, band interpolation and search for valleys (8 atoms, 8 bands, 563 irreducible k-points): 6 s on 4 vCPUs (AMD EPYC).", "Together these used 36 vCPU-minutes."]}}